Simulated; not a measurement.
{"material": "amorphous SrO on Si", "family": "amorphous insulators on silicon, germanium and other cubic channels", "design": {"channel": "Si", "host": "Sr", "guest": null, "share": 0.1, "nitrogen": 0}, "what": "one periodic stack of amorphous SrO and Si(001), with two interfaces", "formula": "Sr55O71Si88", "method": "A stack is periodic, with two abrupt interfaces on Si(001), and has no native oxide, interlayer, hydrogen or fixed charge. The insulator has just enough extra anions to take the electrons of the faces' cut bonds. The insulator was melted and quenched between the faces by the learned potential PET-MAD, with every mass set to 25 u, under restraints that keep the channel whole, its back bonds free of anions, the anions apart and the film unpolarised. Then r²SCAN relaxed it for up to about eight steps at one k-point, with the channel's inner planes held, and lined up the two sides by the potentials at their atoms. The insulator's edges are medians over 6 cells of the glass alone, which PET-MAD quenched and r²SCAN relaxed. They are from PBE0 with 1/ε∞ of exact exchange, in one snapshot of PET-MAD's zero-point and 300 K vibrations. The channel's edges are HSE06's at r²SCAN's lattice, with the valence edge raised as spin–orbit coupling raises r²SCAN's. The code is our DFT code, but for the channel's lattice and spin–orbit shift and the glass's ε∞, which are VASP's.", "check_against_measurements": {"summary": "This method failed its check, against internal photoemission from one group on 12 channels and photoemission from seven groups on silicon. Between channels, a change in the insulator's conduction edge over the channel's valence edge was 0.68 eV off (root mean square), where 0.5 was allowed and predicting no change gives 0.70. A change of insulator was 0.69 eV off for electrons, against 0.64, and 0.87 for holes, against 0.92. Without silica, both were about twice as far off as predicting no change. Against internal photoemission, the conduction edges of insulators other than silica lay 0.5 eV too low on silicon, on average, and 0.5 eV too high on germanium. Barriers for holes were 0.7 eV too high on average, and Al₂O₃'s and HfO₂'s on silicon 0.9 to 2.3 eV too high. Nine of the alloy channels weren't compared, SiGe among them. The channel's gap, which the barrier for electrons subtracts, is unchecked, as are the density, the permittivity and the bonds.", "properties": {}}, "caveats": ["The potential feels no long-range field, and it sets where the ions near the interface end up, and so the interface's dipole. Melting eight pairs again in r²SCAN moved their mean barriers by up to 0.7 eV, and the standard errors leave that out.", "A stack has a gap if r²SCAN gives it over 0.3 eV at its one k-point. The others are averaged in, and the mean is unsound if they are the majority.", "By our own rule, a cell is partly crystallised if its cations' strongest Bragg peak is over half a perfect crystal's. Glassy ones have 0.15 to 0.4 of it, and some lie between.", "The hybrid's gaps of these glasses can miss those of real films by about 2 eV either way. Silica's is 9.9 eV against a measured 8.9 (Afanas'ev and Stesmans, 2000)."], "this_stack": {"electron_barrier_ev": 1.097, "hole_barrier_ev": 1.911, "r2scan_gap_at_one_k_point_ev": 1.126}, "mean_of_all_stacks": {"electron_barrier_ev": 0.735, "hole_barrier_ev": 2.273, "percent_with_a_gap": 80.0}, "partly_crystallised": false, "strongest_bragg_peak_of_the_cations": 0.361, "mean_atom_of_the_channel_faces": {"bonds_to_insulator_anions": 2.0, "bonds_to_insulator_cations": 0.0, "bonds_along_the_face": 0.0, "share_with_under_four_bonds": 0.0}, "largest_force_left_ev_angstrom": 0.172, "quench_ps": 13.8, "structure_from_learned_potential": {"lattice_angstrom": [[10.88, 0.0, 0.0], [0.0, 10.88, 0.0], [0.0, 0.0, 37.567]], "sites_fractional": [["Si", 0.0187, 0.015, 0.3599], ["Si", 0.2295, 0.2168, 0.3655], ["Si", 0.9772, 0.4749, 0.3657], ["Si", 0.2684, 0.7674, 0.3643], ["Si", 0.4804, 0.9769, 0.3635], ["Si", 0.7743, 0.2639, 0.3637], ["Si", 0.5282, 0.5123, 0.3564], ["Si", 0.7321, 0.722, 0.3642], ["Si", 0.1254, 0.3696, 0.3293], ["Si", 0.3749, 0.1212, 0.3274], ["Si", 0.1285, 0.8713, 0.3261], ["Si", 0.3747, 0.6245, 0.3262], ["Si", 0.6369, 0.3687, 0.3242], ["Si", 0.8783, 0.1264, 0.3254], ["Si", 0.6286, 0.8723, 0.3283], ["Si", 0.8767, 0.6194, 0.3278], ["Si", 0.0021, 0.2518, 0.2897], ["Si", 0.2507, 0.9991, 0.2896], ["Si", 0.9992, 0.7477, 0.2908], ["Si", 0.2473, 0.4976, 0.2911], ["Si", 0.4995, 0.2482, 0.2905], ["Si", 0.7496, 0.9997, 0.2907], ["Si", 0.5008, 0.7517, 0.2901], ["Si", 0.7537, 0.5007, 0.2889], ["Si", 0.125, 0.125, 0.2534], ["Si", 0.375, 0.375, 0.2534], ["Si", 0.125, 0.625, 0.2534], ["Si", 0.375, 0.875, 0.2534], ["Si", 0.625, 0.125, 0.2534], ["Si", 0.875, 0.375, 0.2534], ["Si", 0.625, 0.625, 0.2534], ["Si", 0.875, 0.875, 0.2534], ["Si", 0.0, 0.0, 0.2172], ["Si", 0.25, 0.25, 0.2172], ["Si", 0.0, 0.5, 0.2172], ["Si", 0.25, 0.75, 0.2172], ["Si", 0.5, 0.0, 0.2172], ["Si", 0.75, 0.25, 0.2172], ["Si", 0.5, 0.5, 0.2172], ["Si", 0.75, 0.75, 0.2172], ["Si", 0.125, 0.375, 0.181], ["Si", 0.375, 0.125, 0.181], ["Si", 0.125, 0.875, 0.181], ["Si", 0.375, 0.625, 0.181], ["Si", 0.625, 0.375, 0.181], ["Si", 0.875, 0.125, 0.181], ["Si", 0.625, 0.875, 0.181], ["Si", 0.875, 0.625, 0.181], ["Si", 0.0, 0.25, 0.1448], ["Si", 0.25, 0.0, 0.1448], ["Si", 0.0, 0.75, 0.1448], ["Si", 0.25, 0.5, 0.1448], ["Si", 0.5, 0.25, 0.1448], ["Si", 0.75, 0.0, 0.1448], ["Si", 0.5, 0.75, 0.1448], ["Si", 0.75, 0.5, 0.1448], ["Si", 0.125, 0.125, 0.1086], ["Si", 0.375, 0.375, 0.1086], ["Si", 0.125, 0.625, 0.1086], ["Si", 0.375, 0.875, 0.1086], ["Si", 0.625, 0.125, 0.1086], ["Si", 0.875, 0.375, 0.1086], ["Si", 0.625, 0.625, 0.1086], ["Si", 0.875, 0.875, 0.1086], ["Si", 0.0005, 0.0002, 0.0721], ["Si", 0.2505, 0.2498, 0.0716], ["Si", 0.9996, 0.5017, 0.0722], ["Si", 0.2504, 0.7506, 0.0725], ["Si", 0.4999, 0.9994, 0.073], ["Si", 0.7482, 0.2537, 0.0731], ["Si", 0.4987, 0.5027, 0.0715], ["Si", 0.7472, 0.7527, 0.0712], ["Si", 0.1279, 0.3785, 0.0356], ["Si", 0.3749, 0.1201, 0.0362], ["Si", 0.1284, 0.8775, 0.036], ["Si", 0.3766, 0.6303, 0.0349], ["Si", 0.627, 0.3807, 0.0356], ["Si", 0.8739, 0.1286, 0.0377], ["Si", 0.6213, 0.8788, 0.0347], ["Si", 0.874, 0.6278, 0.0355], ["Si", 0.981, 0.2694, 0.0021], ["Si", 0.2697, 0.98, 0.998], ["Si", 0.0191, 0.7358, 0.001], ["Si", 0.2318, 0.526, 0.9991], ["Si", 0.5185, 0.2317, 0.0031], ["Si", 0.731, 0.0276, 0.0014], ["Si", 0.4799, 0.7733, 0.9969], ["Si", 0.7724, 0.4853, 0.9982], ["O", 0.2989, 0.6968, 0.7577], ["Sr", 0.4906, 0.5655, 0.7569], ["Sr", 0.6599, 0.3519, 0.5137], ["O", 0.4289, 0.9301, 0.5971], ["Sr", 0.0434, 0.2761, 0.5404], ["O", 0.5238, 0.1915, 0.4837], ["O", 0.4473, 0.7484, 0.4752], ["Sr", 0.5003, 0.0561, 0.5379], ["O", 0.2103, 0.0358, 0.4742], ["O", 0.0273, 0.5271, 0.4034], ["O", 0.3426, 0.0643, 0.8076], ["O", 0.1311, 0.974, 0.7416], ["O", 0.6208, 0.6215, 0.3723], ["Sr", 0.145, 0.7694, 0.711], ["Sr", 0.9241, 0.948, 0.7684], ["Sr", 0.3346, 0.432, 0.5724], ["Sr", 0.8237, 0.7516, 0.5013], ["O", 0.1111, 0.2997, 0.7204], ["Sr", 0.9663, 0.7805, 0.8578], ["Sr", 0.9989, 0.9999, 0.9375], ["O", 0.9852, 0.5975, 0.7154], ["Sr", 0.1578, 0.7043, 0.9242], ["O", 0.2811, 0.2609, 0.4036], ["O", 0.1229, 0.6291, 0.9896], ["O", 0.189, 0.4239, 0.5214], ["O", 0.7228, 0.5522, 0.4821], ["Sr", 0.507, 0.4944, 0.9441], ["Sr", 0.7021, 0.0569, 0.7029], ["O", 0.7772, 0.7612, 0.4034], ["O", 0.3782, 0.4601, 0.4588], ["Sr", 0.2197, 0.3781, 0.6623], ["Sr", 0.3076, 0.2108, 0.7499], ["Sr", 0.0235, 0.0979, 0.4477], ["O", 0.7371, 0.5286, 0.9583], ["Sr", 0.3123, 0.1211, 0.6127], ["O", 0.3742, 0.8721, 0.3736], ["O", 0.5186, 0.0202, 0.4033], ["O", 0.8912, 0.4112, 0.803], ["O", 0.8735, 0.3705, 0.3773], ["Sr", 0.807, 0.0635, 0.5212], ["Sr", 0.8583, 0.6078, 0.7682], ["Sr", 0.9414, 0.3989, 0.9258], ["O", 0.5479, 0.4636, 0.5564], ["O", 0.9741, 0.0697, 0.5618], ["O", 0.4681, 0.2819, 0.9653], ["Sr", 0.6905, 0.3028, 0.772], ["Sr", 0.2172, 0.8644, 0.7908], ["Sr", 0.9188, 0.4591, 0.4628], ["Sr", 0.04, 0.0871, 0.6908], ["O", 0.0282, 0.2263, 0.9635], ["O", 0.7862, 0.9818, 0.9645], ["O", 0.2159, 0.3498, 0.7994], ["Sr", 0.277, 0.7469, 0.6029], ["O", 0.1135, 0.1928, 0.6386], ["O", 0.0199, 0.6494, 0.4834], ["Sr", 0.1841, 0.4971, 0.7507], ["Sr", 0.0003, 0.7544, 0.4243], ["Sr", 0.509, 0.2457, 0.4209], ["O", 0.9186, 0.2493, 0.4865], ["O", 0.6801, 0.8725, 0.5399], ["Sr", 0.914, 0.5346, 0.6226], ["O", 0.0001, 0.7591, 0.7942], ["O", 0.1685, 0.5381, 0.6177], ["O", 0.9208, 0.4205, 0.5709], ["Sr", 0.2456, 0.258, 0.9444], ["Sr", 0.8215, 0.0897, 0.8573], ["O", 0.3685, 0.4233, 0.7201], ["Sr", 0.6994, 0.3976, 0.8519], ["Sr", 0.2636, 0.611, 0.4904], ["Sr", 0.5568, 0.5947, 0.442], ["Sr", 0.7446, 0.9802, 0.418], ["O", 0.1198, 0.1168, 0.3757], ["O", 0.1024, 0.8031, 0.571], ["O", 0.5492, 0.4402, 0.8057], ["O", 0.7448, 0.8729, 0.736], ["O", 0.0214, 0.5803, 0.89], ["O", 0.124, 0.8878, 0.8886], ["Sr", 0.6236, 0.3392, 0.6026], ["Sr", 0.5345, 0.679, 0.5343], ["O", 0.7882, 0.3656, 0.6489], ["Sr", 0.0752, 0.5897, 0.5522], ["O", 0.5256, 0.3657, 0.8923], ["O", 0.3687, 0.8708, 0.9864], ["O", 0.9943, 0.0672, 0.8201], ["O", 0.6421, 0.1735, 0.8269], ["Sr", 0.0766, 0.4235, 0.8457], ["O", 0.8035, 0.7326, 0.6228], ["O", 0.8753, 0.9361, 0.4686], ["O", 0.5384, 0.7178, 0.9612], ["O", 0.4801, 0.4491, 0.3923], ["O", 0.9593, 0.9609, 0.3958], ["O", 0.6681, 0.1776, 0.5618], ["O", 0.1571, 0.2708, 0.887], ["O", 0.2947, 0.1628, 0.5506], ["Sr", 0.1778, 0.0779, 0.8551], ["O", 0.2794, 0.4873, 0.9597], ["O", 0.628, 0.1342, 0.9896], ["O", 0.327, 0.6431, 0.5511], ["O", 0.6916, 0.4771, 0.7308], ["O", 0.8543, 0.1721, 0.7352], ["O", 0.5373, 0.1697, 0.7376], ["O", 0.2227, 0.7261, 0.4037], ["Sr", 0.8947, 0.201, 0.6126], ["Sr", 0.2645, 0.4852, 0.4059], ["Sr", 0.0149, 0.2377, 0.7778], ["Sr", 0.5448, 0.0302, 0.7889], ["Sr", 0.1566, 0.9777, 0.5353], ["Sr", 0.3086, 0.2621, 0.4893], ["O", 0.8198, 0.8987, 0.8904], ["Sr", 0.8872, 0.3853, 0.7047], ["Sr", 0.5446, 0.3503, 0.6909], ["O", 0.8073, 0.2684, 0.8959], ["Sr", 0.9576, 0.8953, 0.6093], ["Sr", 0.6234, 0.1953, 0.9213], ["O", 0.2125, 0.0398, 0.9631], ["O", 0.7194, 0.2006, 0.3987], ["O", 0.4238, 0.3085, 0.6346], ["Sr", 0.4117, 0.3089, 0.836], ["Sr", 0.3586, 0.9114, 0.4431], ["O", 0.8786, 0.3779, 0.9913], ["Sr", 0.8396, 0.7657, 0.6843], ["Sr", 0.7563, 0.7772, 0.9404], ["O", 0.7933, 0.0275, 0.6448], ["O", 0.9791, 0.7868, 0.9622], ["Sr", 0.6548, 0.904, 0.6039], ["O", 0.0315, 0.8704, 0.6688]]}, "structure_after_r2scan": {"lattice_angstrom": [[10.88, 0.0, 0.0], [0.0, 10.88, 0.0], [0.0, 0.0, 37.567]], "sites_fractional": [["Si", 0.0189, 0.016, 0.3592], ["Si", 0.2309, 0.2168, 0.3645], ["Si", 0.977, 0.4742, 0.3644], ["Si", 0.2693, 0.7671, 0.3632], ["Si", 0.4792, 0.9781, 0.3629], ["Si", 0.7735, 0.2639, 0.363], ["Si", 0.5282, 0.5121, 0.3571], ["Si", 0.7313, 0.7214, 0.3634], ["Si", 0.1258, 0.3693, 0.3286], ["Si", 0.3748, 0.1207, 0.3266], ["Si", 0.1281, 0.8711, 0.3258], ["Si", 0.3754, 0.6232, 0.326], ["Si", 0.6354, 0.3692, 0.3242], ["Si", 0.8779, 0.1262, 0.3249], ["Si", 0.6284, 0.8729, 0.328], ["Si", 0.8757, 0.619, 0.3271], ["Si", 0.0019, 0.2516, 0.2893], ["Si", 0.2504, 0.9986, 0.2892], ["Si", 0.9988, 0.7475, 0.2904], ["Si", 0.2475, 0.4976, 0.2907], ["Si", 0.4995, 0.2484, 0.2901], ["Si", 0.7494, 0.9995, 0.2903], ["Si", 0.5008, 0.7514, 0.29], ["Si", 0.7528, 0.5, 0.2886], ["Si", 0.125, 0.125, 0.2534], ["Si", 0.375, 0.375, 0.2534], ["Si", 0.125, 0.625, 0.2534], ["Si", 0.375, 0.875, 0.2534], ["Si", 0.625, 0.125, 0.2534], ["Si", 0.875, 0.375, 0.2534], ["Si", 0.625, 0.625, 0.2534], ["Si", 0.875, 0.875, 0.2534], ["Si", 0.0, 0.0, 0.2172], ["Si", 0.25, 0.25, 0.2172], ["Si", 0.0, 0.5, 0.2172], ["Si", 0.25, 0.75, 0.2172], ["Si", 0.5, 0.0, 0.2172], ["Si", 0.75, 0.25, 0.2172], ["Si", 0.5, 0.5, 0.2172], ["Si", 0.75, 0.75, 0.2172], ["Si", 0.125, 0.375, 0.181], ["Si", 0.375, 0.125, 0.181], ["Si", 0.125, 0.875, 0.181], ["Si", 0.375, 0.625, 0.181], ["Si", 0.625, 0.375, 0.181], ["Si", 0.875, 0.125, 0.181], ["Si", 0.625, 0.875, 0.181], ["Si", 0.875, 0.625, 0.181], ["Si", 0.0, 0.25, 0.1448], ["Si", 0.25, 0.0, 0.1448], ["Si", 0.0, 0.75, 0.1448], ["Si", 0.25, 0.5, 0.1448], ["Si", 0.5, 0.25, 0.1448], ["Si", 0.75, 0.0, 0.1448], ["Si", 0.5, 0.75, 0.1448], ["Si", 0.75, 0.5, 0.1448], ["Si", 0.125, 0.125, 0.1086], ["Si", 0.375, 0.375, 0.1086], ["Si", 0.125, 0.625, 0.1086], ["Si", 0.375, 0.875, 0.1086], ["Si", 0.625, 0.125, 0.1086], ["Si", 0.875, 0.375, 0.1086], ["Si", 0.625, 0.625, 0.1086], ["Si", 0.875, 0.875, 0.1086], ["Si", 0.9989, 0.0012, 0.0719], ["Si", 0.2499, 0.2507, 0.0718], ["Si", 0.9993, 0.5011, 0.0723], ["Si", 0.2485, 0.7517, 0.0723], ["Si", 0.5004, 0.9992, 0.0728], ["Si", 0.7485, 0.2529, 0.0728], ["Si", 0.4968, 0.5034, 0.0717], ["Si", 0.7456, 0.7545, 0.0715], ["Si", 0.1269, 0.3776, 0.0352], ["Si", 0.374, 0.1209, 0.0369], ["Si", 0.125, 0.8785, 0.0356], ["Si", 0.3739, 0.6303, 0.0347], ["Si", 0.6224, 0.378, 0.0363], ["Si", 0.873, 0.1279, 0.0365], ["Si", 0.6217, 0.8798, 0.0339], ["Si", 0.8707, 0.6276, 0.0366], ["Si", 0.979, 0.2715, 0.0012], ["Si", 0.2694, 0.9834, 0.9986], ["Si", 0.0133, 0.7345, 0.0016], ["Si", 0.2272, 0.527, 0.9989], ["Si", 0.5153, 0.2304, 0.0026], ["Si", 0.7289, 0.0301, 0.9993], ["Si", 0.4756, 0.7752, 0.9972], ["Si", 0.7662, 0.4852, 0.0004], ["O", 0.2654, 0.6781, 0.7517], ["Sr", 0.4554, 0.5493, 0.7542], ["Sr", 0.6848, 0.3873, 0.52], ["O", 0.404, 0.9221, 0.5953], ["Sr", 0.0218, 0.2787, 0.5405], ["O", 0.5272, 0.1882, 0.4873], ["O", 0.4301, 0.7513, 0.476], ["Sr", 0.4786, 0.0516, 0.5382], ["O", 0.2008, 0.046, 0.4709], ["O", 0.0269, 0.5275, 0.402], ["O", 0.2961, 0.0352, 0.8026], ["O", 0.0784, 0.9334, 0.7353], ["O", 0.6195, 0.6227, 0.3723], ["Sr", 0.1277, 0.7473, 0.7023], ["Sr", 0.8925, 0.933, 0.7694], ["Sr", 0.308, 0.436, 0.5721], ["Sr", 0.8163, 0.7604, 0.5015], ["O", 0.0714, 0.2818, 0.7181], ["Sr", 0.9379, 0.7594, 0.8585], ["Sr", 0.0051, 0.9972, 0.9417], ["O", 0.9564, 0.5879, 0.711], ["Sr", 0.1382, 0.6892, 0.9235], ["O", 0.2858, 0.2605, 0.4021], ["O", 0.1184, 0.6301, 0.9898], ["O", 0.1722, 0.4216, 0.5198], ["O", 0.7159, 0.5621, 0.4818], ["Sr", 0.4974, 0.4976, 0.9456], ["Sr", 0.6704, 0.0303, 0.7058], ["O", 0.7791, 0.7618, 0.4022], ["O", 0.3687, 0.4612, 0.4588], ["Sr", 0.174, 0.3656, 0.6592], ["Sr", 0.2705, 0.2037, 0.7507], ["Sr", 0.0108, 0.1083, 0.4457], ["O", 0.7288, 0.5259, 0.96], ["Sr", 0.2742, 0.1084, 0.6107], ["O", 0.3741, 0.8724, 0.3729], ["O", 0.516, 0.0232, 0.4027], ["O", 0.8539, 0.4025, 0.8003], ["O", 0.8735, 0.37, 0.3765], ["Sr", 0.7742, 0.0756, 0.517], ["Sr", 0.8237, 0.6103, 0.7625], ["Sr", 0.9032, 0.4044, 0.9276], ["O", 0.5315, 0.4655, 0.5587], ["O", 0.9447, 0.0716, 0.5581], ["O", 0.4589, 0.283, 0.9656], ["Sr", 0.6535, 0.2903, 0.7716], ["Sr", 0.178, 0.8391, 0.7851], ["Sr", 0.9103, 0.4639, 0.4604], ["Sr", 0.0088, 0.0658, 0.6855], ["O", 0.0205, 0.2342, 0.9611], ["O", 0.7853, 0.9856, 0.962], ["O", 0.1771, 0.3399, 0.7977], ["Sr", 0.2357, 0.756, 0.6009], ["O", 0.0748, 0.1854, 0.6349], ["O", 0.0109, 0.6524, 0.4804], ["Sr", 0.1428, 0.4839, 0.7487], ["Sr", 0.9997, 0.7547, 0.4224], ["Sr", 0.5128, 0.2473, 0.4241], ["O", 0.9061, 0.2553, 0.4857], ["O", 0.6582, 0.8748, 0.5382], ["Sr", 0.8701, 0.5248, 0.6139], ["O", 0.9668, 0.7443, 0.7955], ["O", 0.1222, 0.5213, 0.6113], ["O", 0.8724, 0.4341, 0.5572], ["Sr", 0.2393, 0.2639, 0.9418], ["Sr", 0.7885, 0.0727, 0.8581], ["O", 0.3295, 0.4038, 0.7199], ["Sr", 0.674, 0.3947, 0.8489], ["Sr", 0.2506, 0.6127, 0.4894], ["Sr", 0.5448, 0.5984, 0.4433], ["Sr", 0.7411, 0.9789, 0.4162], ["O", 0.1195, 0.1187, 0.3747], ["O", 0.072, 0.8021, 0.5614], ["O", 0.5152, 0.4337, 0.8048], ["O", 0.7352, 0.8387, 0.7333], ["O", 0.0025, 0.5611, 0.8898], ["O", 0.0936, 0.8781, 0.8905], ["Sr", 0.5802, 0.3229, 0.6036], ["Sr", 0.5116, 0.6871, 0.5363], ["O", 0.76, 0.3536, 0.6431], ["Sr", 0.0523, 0.5879, 0.5472], ["O", 0.5078, 0.3747, 0.8926], ["O", 0.3682, 0.876, 0.9864], ["O", 0.9608, 0.0655, 0.8199], ["O", 0.6017, 0.1642, 0.8305], ["Sr", 0.0417, 0.3938, 0.8463], ["O", 0.7831, 0.7315, 0.6176], ["O", 0.8643, 0.947, 0.4689], ["O", 0.5303, 0.7193, 0.9609], ["O", 0.4815, 0.449, 0.3931], ["O", 0.9576, 0.9633, 0.3951], ["O", 0.6514, 0.1409, 0.5743], ["O", 0.1842, 0.2573, 0.8804], ["O", 0.2704, 0.1574, 0.5492], ["Sr", 0.1521, 0.0591, 0.8523], ["O", 0.2706, 0.4904, 0.9588], ["O", 0.6233, 0.1342, 0.9872], ["O", 0.3033, 0.6428, 0.5514], ["O", 0.6503, 0.4511, 0.7272], ["O", 0.811, 0.1566, 0.7361], ["O", 0.5009, 0.1501, 0.7383], ["O", 0.2219, 0.7251, 0.4023], ["Sr", 0.8545, 0.1774, 0.6118], ["Sr", 0.2632, 0.4832, 0.4049], ["Sr", 0.972, 0.23, 0.7755], ["Sr", 0.5027, 0.0212, 0.7922], ["Sr", 0.1265, 0.9824, 0.5288], ["Sr", 0.3047, 0.2654, 0.4899], ["O", 0.7721, 0.8684, 0.8839], ["Sr", 0.8467, 0.3734, 0.701], ["Sr", 0.4999, 0.325, 0.6911], ["O", 0.789, 0.2666, 0.8928], ["Sr", 0.9358, 0.8898, 0.6011], ["Sr", 0.5988, 0.1988, 0.918], ["O", 0.2132, 0.0469, 0.9637], ["O", 0.7193, 0.2013, 0.3983], ["O", 0.3811, 0.2946, 0.6342], ["Sr", 0.3734, 0.316, 0.8403], ["Sr", 0.3502, 0.9166, 0.4419], ["O", 0.8742, 0.3799, 0.993], ["Sr", 0.8371, 0.7754, 0.6768], ["Sr", 0.7416, 0.7793, 0.9408], ["O", 0.796, 0.0017, 0.6523], ["O", 0.9683, 0.7817, 0.9626], ["Sr", 0.6323, 0.9132, 0.6011], ["O", 0.0599, 0.8569, 0.6529]]}, "definitions": "The barrier for holes is the channel's valence edge less the insulator's, and that for electrons is the insulator's conduction edge less the channel's. By our own rule, the glass's valence edge passes over one filled level for every 20 anions, which in oxides usually puts it 0.2 to 0.7 eV under the highest, and with nitrogen can put it further. Its conduction edge passes over up to as many empty levels that are spread over fewer than ten atoms.", "run_times": ["r²SCAN and HSE06 on the channel's crystal in our DFT code (8 atoms): 26 s on 16 vCPUs (Intel Xeon).", "melt, quench and vibrations of the glass with PET-MAD, 6 runs (100 atoms): 852 to 1,405 s each on 4 vCPUs (AMD EPYC, Intel Xeon).", "r²SCAN relaxation of the glass in our DFT code, 6 runs (100 atoms): 129 to 1,080 s each on 16 vCPUs (AMD EPYC, Intel Xeon).", "levels of the glass in our DFT code, once with HSE06 and twice with dielectric-dependent PBE0, 6 runs (100 atoms): 289 to 394 s each on 16 vCPUs (AMD EPYC, Intel Xeon).", "melt and quench of the insulator on the channel with PET-MAD, 10 runs (214 atoms): 529 to 1,007 s each on 16 vCPUs (Intel Xeon).", "r²SCAN relaxation of the stack in our DFT code, 10 runs (214 atoms): 139 to 491 s each on 16 vCPUs (AMD EPYC, Intel Xeon)."]}